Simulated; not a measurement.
{"formula": "CaMg3In2", "space_group": "C2/m", "property": "Bader charges", "method": {"name": "r²SCAN, with Bader's analysis of the density", "program": "our DFT code", "known_error": "In our tests on over 100 crystals, our DFT code's and VASP's mean charges of an element differed by 0.01 e in the median, and by about 0.3 e at most, in perchlorates, where our DFT code's match a calculation with all the electrons."}, "notes": ["Sites are numbered by element in the order of the structure's list, and are given only where an element's atoms differ by 0.05 e or more.", "A Bader charge is not an oxidation state: in a salt it's usually smaller, and in an alloy it also counts how the atoms share the space.", "Our own script averages the atoms' charges, and gives any maximum of the density on a bond between two like atoms of a non-metal or metalloid to those atoms.", "Electrons between the atoms, as in an electride, count as an atom's unless the density has a maximum there."], "values": {"mean_charges_e": {"Ca": 1.35, "Mg": 1.17, "In": -2.42}, "charges_of_unlike_sites_e": {"Mg1": 1.15, "Mg2": 1.29, "Mg3": 1.05, "In1": -2.82, "In2": -2.03}, "mean_basin_volumes_Å3": {"Ca": 16.6, "Mg": 11.2, "In": 50.2}}, "structure": {"cell": {"a": 15.191, "b": 4.855, "c": 9.283, "beta": 118.25}, "sites": [["Ca", "4i", 0.1389, 0, 0.0219], ["Mg", "4i", 0.0557, 0, 0.3824], ["Mg", "4i", 0.2913, 0, 0.4716], ["Mg", "4i", 0.4116, 0, 0.3072], ["In", "4i", 0.218, 0, 0.7331], ["In", "4i", 0.4508, 0, 0.8239]], "relaxed_in": "r²SCAN", "starting_structure": "a calculated one from the Alexandria database"}, "ground_state": {"method": "r²SCAN", "program": "our DFT code", "energy_above_hull_meV_per_atom": 39, "magnetic_order": "none"}, "notes_on_the_results": {"notes": ["The remaining notes are on the crystal's structure and ground state.", "Another structure of this formula, one from Alexandria in space group C2/m too but with its atoms arranged differently, lies 8 meV per atom below the crystal."]}, "run_times": {"this_property": ["Our DFT code, r²SCAN single point with Bader charges (12 atoms, 300 k-points): 14 s on 16 vCPUs (AMD EPYC)."]}}